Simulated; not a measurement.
{"formula": "CrBr3", "space_group": "R-3", "property": "relaxed structure and ground state", "method": {"name": "LDA", "program": "dft", "in_general": "The crystal is relaxed with density functional theory in a plane-wave PAW code, using LDA, the local density approximation, with spin. DFT starts from a learned potential's guess (PET-MAD or PET-OMat) where that lies near the starting structure, and from the starting structure too where the guess goes far. A few collinear magnetic orders are tried wherever a moment survives, and the relaxation keeps the starting symmetry unless such an order lowers it. All this is at 0 K, for perfectly ordered crystals, without zero-point energy, spin–orbit coupling, a Hubbard U or long-range dispersion forces.", "caveats": ["Its PAW files were made for PBE, and in tests two programs' LDA formation energies typically differed by 0.01 eV per atom, and by 0.02 in oxides.", "It is sometimes given in P3, a subgroup of this structure's R-3."]}, "structure": {"cell": {"a": 6.181, "c": 17.649}, "sites": [["Cr", "6c", 0, 0, 0.1663], ["Br", "18f", -0.0177, 0.3168, 0.0872]], "relaxed_in": "LDA", "starting_structure": "a measured one from the Crystallography Open Database", "before_relaxation": {"space_group": "R-3", "cell": {"a": 6.26, "c": 18.2}, "sites": [["Cr", "6c", 0, 0, 0.1667], ["Br", "18f", 0, 0.3333, 0.0887]]}}, "values": {"volume_Å3_per_atom": 24.33, "density_g_per_cm3": 4.98, "formation_energy_eV_per_atom": -0.687, "band_gap_eV": 1.2, "least_direct_gap_eV": 1.28, "magnetic_order": "ferromagnetic", "net_spin_moment_μB_per_formula_unit": 3.0, "largest_atomic_spin_moment_μB": 2.68}, "measured": ["Measured at an unlisted temperature: a = 6.260 Å and c = 18.200 Å (Kongelige Norske Videnskapers Selskab, Forhandlinger 5, 42, 1932; COD 1010151). Cells that old were often given in kX units, and so may be 0.2% too short. The relaxed volume is 5.5% smaller. In the measured cell, the relaxed fractional coordinates put every atom within 0.12 Å of its measured place."], "notes_on_the_results": {"notes": ["Relaxed CrBr₃: space group R-3, 8 atoms in the primitive cell, 24.33 Å³ per atom, 4.98 g/cm³", "Neighbours: Cr has 6 Br at 2.45 Å [CrBr₆ octahedron, angles 87 to 93°]. Br has 2 Cr at 2.45 Å (93° apart). The shortest Cr–Cr distance is 3.57 Å.", "The strongest bonds, judged by their lengths, form layers, and the shortest contact between those is Br–Br at 3.68 Å.", "DFT ends in this structure both from the starting structure and from a learned potential's guess.", "Formation energy: −0.687 eV per atom, from bcc Cr (space group Im-3m) and solid Br₂ (space group Cmce).", "Magnetism: ferromagnetic, with a net moment of 3.00 μB per formula unit (μ₀M = 0.359 T). The moments within atomic spheres, whose radii are about 0.4 of each atom's shortest bond and so grow with it, are Cr 2.68 μB.", "This is the lowest state found from ten collinear starts. On the structure relaxed from parallel spins, rougher runs with fewer k-points give the states these energies in meV per Cr, by the share of Cr–Cr pairs that are opposed: parallel, 0; none at 3.57 Å, all at 5.87 Å and all at 6.88 Å, +2.1; 1/3 at 3.57 Å, all at 5.87 Å and 5/9 at 6.88 Å, +4.0; 1/3 at 3.57 Å, none at 5.87 Å and 4/9 at 6.88 Å, +4.1; all at 3.57 Å, all at 5.87 Å and 1/3 at 6.88 Å, +9.9. With each relaxed and with the full k-points, the best other state lies 2.1 meV per Cr higher. The list leaves out further states, from +4.5 up.", "Band gap (LDA): 1.20 eV, indirect, from the zone-boundary point k = (0.5, 0, 0.5) to a point near k = (0.04, 0.33, 1.33). Both edges belong to the majority spin. The least direct gap within one spin is 1.28 eV, at a point near k = (0, 0.42, 1.33). Here k is in the reciprocal axes of the conventional cell."]}, "run_times": {"this_calculation": ["LDA single point, 12 runs: from 3 s (8 atoms, 50 k-points, light settings) to 9 s (16 atoms, 32 k-points, spin-polarised, light settings) on 4 vCPUs (AMD EPYC), summing to 70 s.", "LDA single point (32 atoms, 16 k-points, spin-polarised, light settings): 5 s on 16 vCPUs (AMD EPYC).", "LDA relaxation, 3 runs (8 atoms, spin-polarised): from 5 s (4×4×4 k-mesh, 2 steps) to 11 s (50 k-points, 8 steps) on 4 vCPUs (AMD EPYC), summing to 25 s.", "LDA relaxation, 5 runs (spin-polarised): from 4 s (8 atoms, 6×6×6 k-mesh, 2 steps) to 23 s (32 atoms, 64 k-points, 2 steps) on 16 vCPUs (AMD EPYC), summing to 54 s.", "LDA single point with band energies, 2 runs (8 atoms, 256 k-points, spin-polarised): 5 s (bands at 63 k-points) and 21 s (bands at 69 k-points) on 16 vCPUs (AMD EPYC).", "LDA single point with band energies (8 atoms, 256 k-points, bands at 45 k-points, spin-polarised): 12 s on 4 vCPUs (AMD EPYC).", "Together these used 30 vCPU-minutes."]}}